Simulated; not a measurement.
{"formula": "NaGdCu6O8", "space_group": "Pm-3", "property": "magnetic ground state among collinear orders", "method": {"name": "r²SCAN+U (U = 3 eV on Cu)", "program": "dft", "known_error": "It can choose the wrong order, or give one to a crystal that really has none, and on three antiferromagnets of divalent Cu in our tests, r²SCAN with a U made the strongest coupling 1.3 to 1.9 times the measured one. Its competing phases and elements may have used any of our builds. Put on one zero, their energies agreed within 0.13 meV per atom in nine of ten, but about one magnetic run in fifty ended in another state."}, "notes": ["The moments are spins alone, and a site's is that within a sphere whose radius is about 0.4 of its atom's shortest bond.", "In our tests on ten oxides and oxychlorides of divalent Cu, the gap in r²SCAN with a U missed measured ones by 0.4 eV on average, and was from 1.0 too narrow to 0.4 too wide."], "caution": "Some of these results are doubtful; see the notes after them.", "values": {"magnetic_order": "antiferromagnetic", "kind_of_order_is_decided_in_this_method": true, "net_moment_μB_per_formula_unit": 0.0, "site_moments_μB": {"Gd": [6.87, -6.87], "Cu": [0.59, -0.59], "O": [0.07, -0.07]}, "list_of_orders": [{"order": "spins opposed in 2/3 of the Cu–Cu pairs at 2.68 Å, 2/3 at 2.88 Å and 1/3 at 5.15 Å", "energy_meV_per_magnetic_atom": -61}, {"order": "the ground state's order (spins opposed in 1/3 of the Cu–Cu pairs at 2.68 Å, 1/3 at 2.88 Å and 1/3 at 5.15 Å)", "energy_meV_per_magnetic_atom": -61}, {"order": "spins opposed in all of the Cu–Cu pairs at 2.68 Å, none at 2.88 Å and half at 5.15 Å", "energy_meV_per_magnetic_atom": -58}, {"order": "spins opposed in none of the Cu–Cu pairs at 2.68 Å, all at 2.88 Å and half at 5.15 Å", "energy_meV_per_magnetic_atom": -57}, {"order": "Cu opposed to Gd", "energy_meV_per_magnetic_atom": -4.9}, {"order": "parallel spins", "energy_meV_per_magnetic_atom": 0}]}, "structure": {"cell": {"a": 5.556}, "sites": [["Na", "1a", 0, 0, 0], ["Gd", "1b", 0.5, 0.5, 0.5], ["Cu", "6f", 0.2418, 0, 0.5], ["O", "8i", 0.2531, 0.2531, 0.2531]], "relaxed_in": "r²SCAN+U (U = 3 eV on Cu)", "starting_structure": "a calculated one, made by putting other elements into a structure from the Materials Project or the Crystallography Open Database and relaxing it with the learned potential PET-OMat"}, "ground_state": {"method": "r²SCAN+U", "program": "dft", "energy_above_hull_meV_per_atom": 20}, "notes_on_the_results": {"notes": ["By their coarse meshes of k-points, the list's energies can be several meV off.", "Cu spins are opposed in 1/3 of the Cu–Cu pairs at 2.69 Å and in 1/3 at 2.87 Å. Gd spins are opposed in 2/3 of the Gd–Gd pairs at 5.56 Å and in 2/3 at 7.86 Å.", "This is the lowest state found from 16 collinear starts. The list's distances and energies, per Gd or Cu atom, are from rougher runs with fewer k-points, on the structure relaxed from parallel spins. With the two compared states relaxed and with the full k-points, this state lies 63 meV per Gd or Cu atom below parallel spins. The order that is lowest in the list has no final run to set against this one, so the pattern of the opposed spins is in doubt. The list leaves out further states, from −54 up. In the list, the states at −4.9 and 0 are metals.", "In its magnetic order, a distortion strains the crystal by up to 0.5% and shifts atoms by up to 0.04 Å, which is averaged out in the structure that is given.", "The electrons with a U may settle in several states, and this is the lowest that a search found in this cell."]}}